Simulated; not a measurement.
{"formula": "Ca3Ni6PtB2", "space_group": "R-3m", "property": "electric field gradients and quadrupole couplings", "method": {"name": "r²SCAN", "program": "our DFT code", "known_error": "These runs use's own PAW data, which differ from the ground state's."}, "notes": ["The gradients are for atoms at rest. Vzz is the tensor's principal value of largest size. A coupling is the size of eQVzz/h, for the isotope's tabulated quadrupole moment Q (Stone, IAEA, INDC(NDS)-0833, 2021). A site's number counts its element's sites in the structure's order.", "Spin–orbit coupling is left out, which can move the gradients at and beside Pt. In our tests it moved some heavy elements' by next to nothing, and Bi's in Bi₂Se₃ by over half.", "We haven't compared a gradient at Pt with measurement, so the known error doesn't cover it."], "caution": "Some of these results are doubtful; see the notes after them.", "structure": {"cell": {"a": 5.123, "c": 21.535}, "sites": [["Ca", "3a", 0, 0, 0], ["Ca", "6c", 0, 0, 0.1445], ["Ni", "18h", 0.1629, 0.8371, 0.3959], ["Pt", "3b", 0, 0, 0.5], ["B", "6c", 0, 0, 0.3305]], "relaxed_in": "r²SCAN", "starting_structure": "a calculated one from the Open Quantum Materials Database"}, "values": {"sites": {"Ca1": {"Vzz_1e21_V_per_m2": 5.25, "asymmetry": 0.0, "isotope": "43Ca", "quadrupole_coupling_size_MHz": 5.18, "highest_NQR_line_MHz": 1.11}, "Ca2": {"Vzz_1e21_V_per_m2": 0.13, "asymmetry": 0.0, "isotope": "43Ca", "quadrupole_coupling_size_MHz": 0.133, "highest_NQR_line_MHz": 0.029}, "Ni": {"Vzz_1e21_V_per_m2": -1.99, "asymmetry": 0.78, "isotope": "61Ni", "quadrupole_coupling_size_MHz": 7.78, "highest_NQR_line_MHz": 4.27}, "Pt": {"Vzz_1e21_V_per_m2": -34.8, "asymmetry": 0.0, "Vzz_axis": "along c"}, "B": {"Vzz_1e21_V_per_m2": -0.38, "asymmetry": 0.0, "isotope": "11B", "quadrupole_coupling_size_MHz": 0.373, "highest_NQR_line_MHz": 0.187}}}, "ground_state": {"method": "r²SCAN", "program": "our DFT code", "energy_above_hull_meV_per_atom": 0, "magnetic_order": "none"}, "notes_on_the_results": {"notes": ["By Löwdin's projections in our DFT code, Pt's d orbitals hold 9.09 electrons, and dxy + dx²−y² − (dxz + dyz)/2 − dz² is +0.10, with z along the axis of Vzz. These counts move charge from anions to cations, so they compare only between sites with like neighbours, and to about 0.03 electron. A positive imbalance makes Vzz more positive, but uneven p orbitals, which aren't counted, often outweigh it.", "The gradient at Pt is what is left of large parts that cancel.", "The gradient at Ni is less sure than the known error says. In our repeats of gradients over 0.3 × 10²¹ V/m² that passed our other checks, our DFT code's and VASP's sizes differed by over a quarter at 17 of 48 sites of Ni, against 4% of the sites of most other elements.", "At Ca1, Ca2, Ni and B, a coarser mesh of k-points may change the gradient by up to a quarter, or by 0.04 × 10²¹ V/m² where it is small."]}, "run_times": {"this_property": ["Our DFT code, r²SCAN single point with electric field gradients (12 atoms, 1,323 k-points): 58 s on 4 vCPUs (Intel Xeon).", "Our DFT code, r²SCAN single point with electric field gradients on a coarser k-mesh as a check (12 atoms, 675 k-points): 28 s on 4 vCPUs (Intel Xeon).", "Our DFT code, r²SCAN single point (12 atoms, 675 k-points): 26 s on 4 vCPUs (AMD EPYC).", "Together these used 7.5 vCPU-minutes."]}}